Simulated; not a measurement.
{"formula": "PbI2", "space_group": "P-3m1", "property": "electric field gradients and quadrupole couplings", "method": {"name": "r²SCAN+rVV10", "program": "dft", "known_error": "In our tests on 74 crystals, 83 quadrupole couplings of various elements lay typically 10% from the measured ones, and within 25% four times in five, though small ones can be far off."}, "notes": ["The gradients are for atoms at rest. Vzz is the tensor's principal value of largest size. A coupling is the size of eQVzz/h, for the isotope's tabulated quadrupole moment Q (Stone, IAEA, INDC(NDS)-0833, 2021).", "Spin–orbit coupling is left out, which can move the gradients at and beside Pb and I. In our tests it moved some heavy elements' by next to nothing, and Bi's in Bi₂Se₃ by over half.", "We haven't compared a gradient at Pb with measurement, so the known error doesn't cover it.", "The remaining notes are on the crystal's structure and ground state.", "Without spin–orbit coupling, the gap in r²SCAN+rVV10 of a halide of Tl or Pb is typically about 10% too narrow.", "With spin–orbit coupling a gap in r²SCAN+rVV10 is usually too narrow, so it needn't be nearer the real one than the gap without."], "values": {"sites": {"Pb": {"Vzz_1e21_V_per_m2": 1.53, "asymmetry": 0.0}, "I": {"Vzz_1e21_V_per_m2": 1.06, "asymmetry": 0.0, "Vzz_axis": "along c", "isotope": "127I", "quadrupole_coupling_size_MHz": 17.7, "highest_NQR_line_MHz": 5.3}}}, "structure": {"cell": {"a": 4.56, "c": 7.053}, "sites": [["Pb", "1a", 0, 0, 0], ["I", "2d", "1/3", "2/3", 0.2667]], "relaxed_in": "r²SCAN+rVV10", "starting_structure": "a measured one from the Crystallography Open Database"}, "ground_state": {"method": "r²SCAN+rVV10", "program": "dft", "energy_above_hull_meV_per_atom": 0, "magnetic_order": "none"}, "notes_on_the_results": {"notes": ["By Löwdin's projections, I's p orbital along the axis of Vzz holds 1.76 electrons, and the two across it 1.75 each on average. These counts move charge from anions to cations, so they compare only between sites with like neighbours, and to about 0.03 electron. In our tests an imbalance of under 0.2 electron followed the gradient poorly."]}, "run_times": {"this_property": ["r²SCAN+rVV10 single point with electric field gradients (3 atoms, 384 k-points): 8 s on 4 vCPUs (AMD EPYC).", "r²SCAN+rVV10 single point (3 atoms, 384 k-points): 9 s on 4 vCPUs (AMD EPYC).", "Together these used 68 vCPU-seconds."]}}